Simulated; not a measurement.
{"formula": "Tm(HCO2)3", "space_group": "R3m", "property": "band gap under pressure", "method": {"name": "r²SCAN, from cells of slightly less and more volume with the shape and atoms relaxed, at 0 K", "program": "our DFT code", "known_error": "In our tests of r²SCAN on nine mostly stiff crystals without moments, the gap's dE/d ln V was on average 1.0 eV from the measured one and its dE/dP 7 meV per GPa, though a soft crystal's error per GPa can be many times that; none of those tests used our PAW files with 4f in the core."}, "notes": ["With 4f held in the core, the band edges are those of the other electrons, and the real crystal may have a 4f level between them.", "The remaining notes are on the crystal's structure and ground state.", "Tm is calculated as trivalent, with its 4f electrons held in the core, so their moment and levels are left out. Its PAW file is pslibrary's, regenerated with an added f projector that was set by agreement with VASP.", "Tm's empty 4f level may really lie below the conduction band, and narrow the gap.", "The gap in r²SCAN is usually too narrow, unless a real 4f level lies inside it."], "structure": {"cell": {"a": 10.248, "c": 3.908}, "sites": [["Tm", "3a", 0, 0, 0], ["H", "9b", 0.1613, 0.8387, 0.4809], ["C", "9b", 0.1794, 0.8206, 0.2134], ["O", "9b", 0.1302, 0.8698, 0.9833], ["O", "9b", 0.2497, 0.7503, 0.159]], "relaxed_in": "r²SCAN", "starting_structure": "a calculated one from the Materials Project"}, "values": {"gap_slope_with_pressure_meV_per_GPa": -22.2, "gap_slope_with_log_volume_eV": 2.17, "least_direct_gap_slope_with_log_volume_eV": 2.17, "hydrostatic_bulk_modulus_GPa": 97.9}, "ground_state": {"method": "r²SCAN", "program": "our DFT code", "energy_above_hull_meV_per_atom": 132, "band_gap_eV": 4.49, "magnetic_order_without_4f_moments": "none"}, "notes_on_the_results": {"notes": ["With 2% less and more volume (steps of 0.02 in ln V), and the shape and atoms relaxed, the pressure changes by +2.06 and −1.86 GPa, which is a bulk modulus of 97.9 GPa. Each 1% of volume changes a by 0.29% and c by 0.43%.", "The r²SCAN gap changes by −44 meV when squeezed and by +42 meV when stretched, so dE/d ln V is 2.17 eV and dE/dP is −22.2 meV per GPa.", "The gap stays direct, so the least direct gap has nearly the same slope."]}, "run_times": {"this_property": ["Our DFT code, r²SCAN relaxation in a fixed cell, 5 runs (13 atoms, 432 k-points): from 10 s (3 steps) to 15 s (5 steps) on 16 vCPUs (AMD EPYC), summing to 63 s.", "Our DFT code, r²SCAN single point with band energies, 3 runs (13 atoms, 112 k-points, bands at 45 k-points): 13 s each on 4 vCPUs (AMD EPYC), summing to 39 s.", "Together these used 19 vCPU-minutes."]}}